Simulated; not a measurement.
{"material": "amorphous In₄₉Ga₂₂Zn₂₂Sn₇ oxide", "family": "amorphous oxide semiconductors", "design": {"base": "In", "second": "Sn", "second_percent": 7, "third": "Zn", "third_percent": 22, "fourth": "Ga", "fourth_percent": 22}, "nominal_atomic_percent": {"Ga": 9.07, "In": 20.21, "O": 58.76, "Sn": 2.89, "Zn": 9.07}, "method": "One cell of this glass, which learned potentials quenched from the melt and DFT then relaxed. One cell's values scatter about the glass's. Springs kept the hot anions from pairing. So fast a quench leaves more disorder than a real glass has, and the composition may really crystallise or unmix. VASP then calculated the cells in r²SCAN+rVV10 at one k-point, without spin. A cell counts as relaxed if no force is over 0.15 eV/Å. A learned potential proposes how the ions follow a strain or a field, and directions in which it slides are pinned. That can leave one cell's modulus a fifth too high. The moduli are Voigt's averages, an upper bound. Neighbours are counted within 1.32 times the cation's usual distance to its three nearest anions, and their means are over the cations. The mean bond length averages each kind of bond's median. The formation energy is from the elements' crystals and molecules, whose runs had their own cutoff and k-meshes, with no correction. The electrons' responses are plain r²SCAN's. The spectrum is of independent electrons on a finer mesh, with the empty bands raised by HSE06's shift. Tauc's line is fitted where α is 30,000 to 200,000 per cm, and no gap is given where it ends well below the cells' lowest transitions. The index is at 633 nm, from ε∞ in a finite field, with that spectrum's dispersion.", "check_against_measurements": {"summary": "Against measurements on dense films and bulk glasses of oxides and oxynitrides, this method's mean error, and its root-mean-square error in a change, were: density 1% low and 5% (45 cases); Young's modulus 18% low and 21% (29 cases); index 1% high and 3% (34 cases); dielectric constant κ 3% low and 37% (76 cases); Tauc gap 13% low and 23% (31 cases, and 1 with no value). Over amorphous materials of all sorts, they were 1% high and 2% for 50 bond lengths, and 1% high and 13% for 53 coordination numbers. No formation energy or thermal conductivity was compared.", "properties": {"density": {"bar": "met", "least_change_taken_as_resolved": "12%"}, "Young's modulus": {"bar": "missed, with an error in a change of 21% (23% among films), against a bar of 11% and 64% for predicting no change", "least_change_taken_as_resolved": "26%"}, "refractive index": {"bar": "missed, with an error in a change of 4.1% among films, against a bar of 3.5% and 19% for predicting no change", "least_change_taken_as_resolved": "7%"}, "dielectric constant κ": {"bar": "missed, with an error in a change of 37% (45% among films), against a bar of 15% and 90% for predicting no change", "least_change_taken_as_resolved": "57%"}, "mean bond length": {"bar": "missed, with an error in a change of 2.7% among films, against a bar of 2% and 22% for predicting no change", "least_change_taken_as_resolved": "4%"}, "mean coordination number": {"bar": "missed, with an error in a change of 13% (15% among films), against a bar of 10% and 69% for predicting no change", "least_change_taken_as_resolved": "17%"}}}, "atoms_in_the_cell": {"Ga": 9, "In": 21, "O": 60, "Sn": 3, "Zn": 9}, "density_g_per_cm3": 6.369, "youngs_modulus_gpa": 101.703, "mean_coordination": 5.238, "mean_bond_length_angstrom": 2.084, "formation_energy_ev_per_atom": -1.776, "bulk_modulus_gpa": 107.48, "shear_modulus_gpa": 37.884, "failures": [], "structure_from_the_learned_potential": {"cubic_cell_side_angstrom": 10.904, "positions_angstrom": {"Ga": [[1.103, 7.229, 9.176], [5.375, 9.84, 8.932], [10.031, 4.337, 1.513], [9.54, 7.355, 7.362], [7.775, 10.197, 7.174], [9.993, 4.662, 5.695], [6.752, 1.973, 5.238], [7.082, 1.761, 8.637], [9.345, 2.457, 3.668]], "In": [[4.191, 1.498, 3.131], [9.721, 1.85, 6.947], [5.126, 6.643, 9.056], [10.701, 7.124, 3.851], [10.738, 3.016, 9.745], [1.978, 9.889, 2.885], [1.568, 1.542, 5.641], [1.831, 4.829, 7.071], [7.94, 7.115, 2.407], [7.817, 9.517, 10.755], [5.02, 9.272, 1.855], [2.414, 4.648, 10.716], [10.873, 10.675, 9.206], [3.062, 1.621, 8.38], [1.113, 1.987, 1.852], [4.659, 4.015, 6.47], [7.072, 7.977, 5.362], [1.746, 8.908, 6.75], [7.063, 1.941, 1.482], [5.277, 3.783, 9.629], [4.394, 10.315, 5.677]], "O": [[5.196, 3.085, 2.052], [5.423, 2.463, 7.953], [1.444, 9.166, 8.899], [8.036, 9.918, 5.229], [3.929, 10.101, 3.599], [4.405, 7.036, 2.599], [7.222, 10.755, 8.993], [5.782, 9.135, 10.707], [10.891, 1.219, 10.852], [6.078, 3.678, 5.125], [4.167, 8.364, 8.795], [3.528, 8.397, 5.834], [5.097, 1.218, 4.997], [3.437, 2.78, 10.173], [5.86, 9.835, 7.061], [2.857, 2.935, 6.755], [2.824, 4.955, 2.106], [5.613, 6.545, 5.265], [4.001, 5.082, 8.138], [3.002, 8.999, 1.123], [9.876, 9.531, 10.58], [9.707, 10.592, 7.316], [4.56, 5.395, 10.893], [0.768, 1.474, 8.238], [10.19, 1.198, 4.961], [8.458, 6.626, 4.449], [8.813, 2.731, 8.627], [0.23, 3.341, 6.38], [7.922, 8.232, 7.328], [8.803, 2.981, 1.905], [10.187, 7.268, 9.083], [9.799, 8.932, 3.342], [6.551, 2.294, 10.38], [2.367, 2.342, 3.892], [1.656, 6.868, 7.477], [1.201, 10.218, 5.059], [1.873, 7.694, 3.445], [8.148, 0.013, 1.419], [9.253, 5.54, 7.139], [2.817, 0.898, 1.593], [7.943, 7.515, 0.425], [8.681, 3.66, 4.937], [0.753, 3.704, 0.696], [7.599, 1.303, 6.756], [0.323, 0.194, 2.623], [10.596, 8.227, 6.048], [9.447, 4.684, 10.537], [0.492, 5.512, 4.89], [9.963, 6.158, 1.984], [5.474, 0.488, 1.663], [1.85, 6.7, 10.741], [6.76, 5.377, 2.521], [1.167, 4.461, 9.006], [3.989, 0.081, 9.545], [3.147, 5.155, 5.173], [6.664, 8.726, 3.141], [2.805, 0.137, 6.845], [6.642, 5.284, 8.947], [7.664, 1.44, 3.7], [0.016, 3.408, 3.115]], "Sn": [[3.742, 6.96, 4.533], [4.882, 5.064, 1.983], [10.094, 10.017, 5.042]], "Zn": [[2.987, 9.278, 10.142], [4.226, 1.181, 0.265], [10.076, 10.714, 1.2], [7.682, 10.388, 3.243], [2.501, 7.088, 1.639], [1.795, 4.297, 3.782], [8.466, 4.769, 8.807], [9.524, 6.637, 10.781], [7.198, 5.039, 4.427]]}}, "structure_relaxed_by_dft": {"cubic_cell_side_angstrom": 10.883, "positions_angstrom": {"Ga": [[1.105, 7.215, 9.156], [5.354, 9.821, 8.906], [10.018, 4.337, 1.508], [9.518, 7.34, 7.344], [7.763, 10.18, 7.161], [9.97, 4.656, 5.675], [6.742, 1.97, 5.222], [7.067, 1.759, 8.626], [9.333, 2.445, 3.653]], "In": [[4.186, 1.486, 3.118], [9.696, 1.856, 6.937], [5.127, 6.657, 9.05], [10.687, 7.117, 3.852], [10.719, 3.016, 9.726], [1.97, 9.865, 2.872], [1.566, 1.542, 5.623], [1.824, 4.825, 7.045], [7.93, 7.106, 2.414], [7.793, 9.49, 10.733], [5.001, 9.235, 1.851], [2.42, 4.636, 10.689], [10.843, 10.651, 9.195], [3.034, 1.624, 8.365], [1.116, 1.984, 1.848], [4.657, 4.023, 6.46], [7.047, 7.96, 5.367], [1.751, 8.895, 6.743], [7.05, 1.927, 1.485], [5.27, 3.788, 9.605], [4.381, 10.294, 5.661]], "O": [[5.193, 3.075, 2.044], [5.423, 2.475, 7.924], [1.43, 9.151, 8.883], [8.031, 9.888, 5.219], [3.918, 10.063, 3.591], [4.405, 7.028, 2.588], [7.209, 10.729, 8.987], [5.752, 9.084, 10.676], [10.862, 1.213, 10.835], [6.049, 3.671, 5.093], [4.126, 8.35, 8.754], [3.528, 8.375, 5.83], [5.086, 1.212, 4.985], [3.433, 2.781, 10.147], [5.847, 9.812, 7.034], [2.857, 2.935, 6.736], [2.826, 4.938, 2.103], [5.603, 6.517, 5.255], [3.993, 5.092, 8.127], [2.972, 8.981, 1.122], [9.86, 9.49, 10.567], [9.696, 10.572, 7.306], [4.562, 5.401, 10.878], [0.763, 1.479, 8.227], [10.172, 1.196, 4.953], [8.452, 6.611, 4.46], [8.791, 2.724, 8.627], [0.234, 3.331, 6.362], [7.891, 8.212, 7.336], [8.791, 2.97, 1.888], [10.164, 7.249, 9.065], [9.775, 8.92, 3.312], [6.512, 2.28, 10.37], [2.363, 2.327, 3.872], [1.64, 6.86, 7.444], [1.211, 10.191, 5.039], [1.872, 7.674, 3.444], [8.128, 0.006, 1.402], [9.228, 5.521, 7.125], [2.814, 0.89, 1.573], [7.913, 7.496, 0.432], [8.652, 3.625, 4.946], [0.767, 3.697, 0.693], [7.59, 1.296, 6.743], [0.319, 0.204, 2.636], [10.567, 8.215, 6.02], [9.439, 4.687, 10.523], [0.507, 5.509, 4.895], [9.959, 6.166, 1.985], [5.472, 0.462, 1.665], [1.836, 6.676, 10.73], [6.762, 5.362, 2.514], [1.169, 4.46, 8.982], [3.982, 0.094, 9.518], [3.151, 5.143, 5.151], [6.639, 8.694, 3.15], [2.792, 0.13, 6.838], [6.633, 5.289, 8.927], [7.647, 1.423, 3.683], [0.021, 3.419, 3.118]], "Sn": [[3.734, 6.95, 4.519], [4.884, 5.055, 1.982], [10.08, 10.004, 5.015]], "Zn": [[2.973, 9.273, 10.124], [4.243, 1.19, 0.257], [10.057, 10.683, 1.207], [7.651, 10.356, 3.231], [2.49, 7.065, 1.635], [1.797, 4.29, 3.776], [8.456, 4.775, 8.804], [9.527, 6.654, 10.779], [7.184, 5.032, 4.435]]}}, "run_times": ["melt and quench on the learned potential PET-MAD-S 1.6 (with VASP's single points, to correct its pressure), 6 runs (97 to 102 atoms): 2,114 to 4,703 s each on 16 vCPUs (AMD EPYC, Intel Xeon).", "r²SCAN+rVV10 relaxation in VASP, 6 runs (97 to 102 atoms): 1,066 to 6,969 s each on 16 vCPUs (AMD EPYC, Intel Xeon).", "r²SCAN response to a field in VASP, 4 runs (97 to 102 atoms): 1,763 to 1,922 s each on 16 vCPUs (AMD EPYC, Intel Xeon).", "r²SCAN+rVV10 force constants in VASP, 4 runs (97 to 102 atoms): 707 to 2,211 s each on 16 vCPUs (AMD EPYC, Intel Xeon).", "r²SCAN+rVV10 elastic constants in VASP, 6 runs (97 to 102 atoms): 2,142 to 3,640 s each on 16 vCPUs (AMD EPYC, Intel Xeon).", "HSE06 levels in VASP, 4 runs (97 to 102 atoms): 192 to 408 s each on 16 vCPUs (AMD EPYC, Intel Xeon).", "r²SCAN optical spectrum in VASP, 4 runs (97 to 102 atoms): 1,123 to 2,475 s each on 16 vCPUs (AMD EPYC, Intel Xeon)."]}